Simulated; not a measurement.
{"material": "amorphous C₆₅H₂₁Si₁₄ at 1.864 g/cm³", "family": "covalent amorphous films", "design": {"base": "C", "second": "H", "second_percent": 21, "third": "Si", "third_percent": 14, "fourth": null, "fourth_percent": 0, "packing": 69}, "nominal_atomic_percent": {"C": 65.0, "H": 21.0, "Si": 14.0}, "method": "One cell of this glass, which learned potentials quenched from the melt and DFT then relaxed. One cell's values scatter about the glass's. Springs hindered gas molecules from forming while it was hot, and where there is Si they also hinder any O from bonding to C or H. The density is an input. So fast a quench leaves far more dangling bonds than a real film has, and the composition may really crystallise or unmix. VASP then calculated the cells in r²SCAN+rVV10 at one k-point, without spin. A cell counts as relaxed if no force is over 0.15 eV/Å. A learned potential proposes how the ions follow a strain or a field, and directions in which it slides are pinned. That can leave one cell's modulus a fifth too high. The moduli are Voigt's averages, an upper bound. Neighbours are counted within 0.4 Å of the sum of their covalent radii but not across four-membered rings, and their means are over the atoms other than hydrogen. The mean bond length averages each kind of bond's median, and leaves out bonds to hydrogen. The formation energy is from the elements' crystals and molecules, whose runs had their own cutoff and k-meshes, with no correction. The electrons' responses are plain r²SCAN's. The spectrum is of independent electrons on a finer mesh, with the empty bands raised by HSE06's shift. The index is at 633 nm, from ε∞ in a finite field, with that spectrum's dispersion. A defect's absorption can pull a cell's index below √ε∞.", "check_against_measurements": {"summary": "Against measurements on deposited films, at their measured densities, this method's mean error, and its root-mean-square error in a change, were: Young's modulus 15% high and 31% (9 cases, and 4 with no value); index 31% high and 76% (10 cases, and 7 with no value); dielectric constant κ 4% low and 23% (13 cases, and 1 with no value). Over amorphous materials of all sorts, they were 1% high and 2% for 50 bond lengths, and 1% high and 13% for 53 coordination numbers. The index did no better than predicting no change. No formation energy or thermal conductivity was compared.", "properties": {"Young's modulus": {"bar": "missed, with an error in a change of 31%, against a bar of 22% and 143% for predicting no change", "least_change_taken_as_resolved": "37%"}, "dielectric constant κ": {"bar": "missed, with an error in a change of 23%, against a bar of 15% and 40% for predicting no change", "least_change_taken_as_resolved": "27%"}, "mean bond length": {"bar": "missed, with an error in a change of 2.7% among films, against a bar of 2% and 22% for predicting no change", "least_change_taken_as_resolved": "4%"}, "mean coordination number": {"bar": "missed, with an error in a change of 13% (15% among films), against a bar of 10% and 69% for predicting no change", "least_change_taken_as_resolved": "17%"}}, "failed": {"refractive index": "an error in a change of 76%, against a bar of 3.5% and 18% for predicting no change"}}, "atoms_in_the_cell": {"C": 74, "H": 24, "Si": 16}, "density_g_per_cm3": 1.864, "youngs_modulus_gpa": 124.207, "mean_coordination": 3.311, "mean_bond_length_angstrom": 1.643, "formation_energy_ev_per_atom": 0.385, "pressure_gpa": -1.652, "bulk_modulus_gpa": 79.606, "shear_modulus_gpa": 50.085, "failures": [], "structure_from_the_learned_potential": {"cubic_cell_side_angstrom": 10.667, "positions_angstrom": {"C": [[9.234, 6.738, 5.729], [9.058, 7.396, 9.995], [2.814, 6.748, 4.557], [9.956, 0.086, 2.616], [8.603, 5.606, 4.916], [7.59, 1.48, 8.518], [4.472, 10.01, 3.661], [5.675, 10.249, 1.657], [5.477, 3.987, 5.299], [10.36, 3.924, 1.587], [1.588, 8.521, 5.735], [8.833, 10.003, 8.551], [5.494, 6.183, 7.922], [8.997, 9.888, 10.031], [10.072, 7.427, 8.825], [6.973, 6.067, 1.419], [7.403, 5.237, 2.626], [2.314, 8.855, 9.52], [3.137, 5.525, 3.806], [6.664, 9.892, 0.769], [2.097, 7.53, 8.993], [9.548, 0.29, 0.041], [4.504, 9.605, 8.597], [2.562, 2.15, 8.471], [9.567, 1.561, 9.955], [2.617, 4.2, 3.795], [4.732, 0.756, 1.737], [6.793, 6.383, 7.42], [8.519, 8.54, 10.54], [1.005, 1.003, 1.071], [5.569, 5.387, 0.88], [0.385, 9.152, 6.262], [1.575, 3.851, 4.645], [4.229, 0.821, 3.214], [4.672, 4.927, 2.017], [5.985, 8.614, 6.872], [2.422, 9.496, 5.07], [9.937, 1.063, 3.567], [3.73, 7.75, 4.077], [10.398, 0.442, 1.28], [1.851, 7.137, 5.477], [1.962, 1.431, 4.392], [2.9, 5.275, 8.413], [0.142, 2.053, 9.702], [9.892, 0.723, 5.085], [0.816, 6.898, 8.98], [5.643, 7.995, 2.514], [7.098, 7.613, 6.89], [4.651, 7.198, 3.169], [5.339, 9.375, 2.67], [3.239, 0.348, 10.259], [9.921, 4.933, 1.032], [0.273, 10.291, 5.256], [8.009, 5.608, 3.742], [3.534, 9.128, 4.348], [1.766, 0.177, 5.21], [3.24, 3.162, 3.008], [2.31, 0.98, 1.81], [8.376, 7.932, 6.254], [7.318, 8.617, 0.811], [2.851, 1.594, 3.171], [4.218, 5.843, 2.951], [1.233, 1.553, 10.434], [2.431, 1.378, 9.723], [3.408, 9.739, 9.494], [1.287, 2.532, 4.936], [4.253, 3.57, 2.145], [4.934, 8.481, 7.946], [6.7, 7.588, 1.607], [8.366, 2.156, 9.403], [3.211, 6.63, 8.588], [8.067, 0.264, 7.939], [4.528, 7.127, 8.204], [3.367, 0.567, 1.033]], "H": [[4.446, 3.666, 5.213], [9.664, 9.722, 2.82], [1.446, 9.242, 10.052], [0.239, 9.75, 4.303], [6.951, 10.589, 10.66], [4.433, 0.942, 5.876], [5.665, 4.209, 6.338], [9.759, 3.69, 3.986], [1.007, 4.641, 5.119], [8.243, 8.696, 5.476], [1.918, 0.495, 6.254], [3.035, 1.577, 7.67], [4.718, 3.245, 7.552], [5.457, 8.448, 5.918], [10.023, 7.188, 5.12], [5.075, 10.511, 8.411], [7.857, 0.156, 6.879], [5.606, 4.914, 4.747], [1.193, 6.405, 5.912], [6.356, 9.633, 6.823], [5.227, 5.155, 8.082], [8.889, 0.381, 5.342], [5.048, 6.213, 0.382], [6.729, 1.963, 8.055]], "Si": [[5.55, 3.925, 10.248], [8.517, 5.783, 0.193], [3.787, 3.68, 8.606], [7.349, 3.255, 2.51], [1.103, 5.119, 8.442], [9.718, 8.729, 7.506], [9.629, 2.782, 2.825], [10.448, 2.319, 6.033], [6.764, 2.764, 4.701], [5.449, 2.446, 1.3], [5.344, 0.857, 4.706], [7.911, 4.892, 7.6], [7.75, 3.929, 9.615], [0.788, 2.803, 8.157], [9.876, 6.029, 7.434], [8.623, 3.811, 5.719]]}}, "structure_relaxed_by_dft": {"cubic_cell_side_angstrom": 10.667, "positions_angstrom": {"C": [[9.258, 6.747, 5.709], [9.042, 7.376, 9.962], [2.844, 6.767, 4.6], [9.976, 0.05, 2.641], [8.56, 5.631, 4.914], [7.556, 1.472, 8.531], [4.493, 10.03, 3.671], [5.666, 10.252, 1.636], [5.459, 3.991, 5.259], [10.358, 3.943, 1.587], [1.651, 8.544, 5.798], [8.843, 10.03, 8.56], [5.499, 6.163, 7.871], [8.994, 9.887, 10.04], [10.09, 7.419, 8.806], [6.94, 6.058, 1.377], [7.355, 5.206, 2.608], [2.305, 8.862, 9.504], [3.138, 5.545, 3.827], [6.64, 9.881, 0.727], [2.104, 7.503, 8.989], [9.536, 0.307, 0.074], [4.528, 9.591, 8.617], [2.538, 2.137, 8.478], [9.545, 1.57, 9.989], [2.609, 4.231, 3.803], [4.732, 0.767, 1.732], [6.834, 6.385, 7.449], [8.51, 8.531, 10.516], [0.987, 1.061, 1.122], [5.534, 5.41, 0.852], [0.44, 9.163, 6.286], [1.542, 3.876, 4.626], [4.245, 0.847, 3.217], [4.644, 4.959, 2.008], [6.009, 8.603, 6.889], [2.468, 9.529, 5.108], [9.914, 1.04, 3.573], [3.758, 7.769, 4.106], [10.382, 0.446, 1.298], [1.921, 7.152, 5.561], [1.993, 1.452, 4.428], [2.901, 5.243, 8.361], [0.118, 2.096, 9.747], [9.905, 0.709, 5.105], [0.835, 6.862, 9.025], [5.653, 8.006, 2.509], [7.143, 7.614, 6.922], [4.663, 7.213, 3.189], [5.353, 9.384, 2.664], [3.213, 0.354, 10.275], [9.908, 4.935, 0.999], [0.305, 10.292, 5.269], [7.994, 5.557, 3.724], [3.573, 9.154, 4.378], [1.798, 0.195, 5.23], [3.234, 3.188, 3.02], [2.298, 0.996, 1.847], [8.41, 7.95, 6.256], [7.302, 8.61, 0.78], [2.87, 1.627, 3.197], [4.21, 5.867, 2.957], [1.22, 1.617, 10.494], [2.397, 1.377, 9.757], [3.387, 9.739, 9.471], [1.289, 2.552, 4.956], [4.232, 3.6, 2.141], [4.965, 8.472, 7.974], [6.686, 7.586, 1.593], [8.322, 2.142, 9.435], [3.216, 6.607, 8.562], [8.072, 0.282, 7.935], [4.538, 7.103, 8.19], [3.348, 0.561, 1.051]], "H": [[4.432, 3.631, 5.262], [9.782, 9.662, 2.855], [1.446, 9.215, 10.078], [0.26, 9.74, 4.324], [6.918, 10.575, 10.609], [4.441, 0.969, 5.888], [5.712, 4.293, 6.268], [9.723, 3.656, 3.951], [0.932, 4.662, 5.065], [8.221, 8.697, 5.466], [1.936, 0.52, 6.276], [2.97, 1.534, 7.669], [4.715, 3.199, 7.489], [5.491, 8.411, 5.929], [10.044, 7.176, 5.078], [5.094, 10.506, 8.44], [7.89, 0.185, 6.867], [5.535, 4.868, 4.615], [1.288, 6.412, 6.033], [6.364, 9.631, 6.832], [5.212, 5.127, 7.928], [8.915, 0.337, 5.377], [5.009, 6.236, 0.348], [6.678, 1.945, 8.088]], "Si": [[5.502, 3.923, 10.22], [8.497, 5.768, 0.165], [3.789, 3.639, 8.564], [7.344, 3.241, 2.491], [1.112, 5.081, 8.407], [9.74, 8.752, 7.528], [9.631, 2.741, 2.77], [10.446, 2.315, 6.047], [6.754, 2.762, 4.675], [5.432, 2.47, 1.292], [5.354, 0.871, 4.714], [7.972, 4.903, 7.611], [7.709, 3.919, 9.624], [0.756, 2.796, 8.183], [9.932, 6.049, 7.391], [8.595, 3.808, 5.69]]}}, "run_times": ["melt and quenches on learned NEPs in LAMMPS, and an anneal on PET-MAD-S 1.6, 6 runs (114 to 115 atoms): 6,805 to 7,142 s each on 4 vCPUs (AMD EPYC).", "r²SCAN+rVV10 relaxation in VASP, 5 runs (114 to 115 atoms): 392 to 1,123 s each on 16 vCPUs (AMD EPYC, Intel Xeon).", "r²SCAN response to a field in VASP, with no result, 2 runs: 68 to 2,658 s each on 16 vCPUs (AMD EPYC, Intel Xeon).", "r²SCAN+rVV10 elastic constants in VASP, 5 runs (114 to 115 atoms): 553 to 963 s each on 16 vCPUs (AMD EPYC, Intel Xeon).", "HSE06 levels in VASP, 3 runs (114 to 115 atoms): 107 to 240 s each on 16 vCPUs (AMD EPYC).", "r²SCAN optical spectrum in VASP, 3 runs (114 to 115 atoms): 420 to 958 s each on 16 vCPUs (AMD EPYC).", "r²SCAN response to a field in VASP (114 atoms): 1,147 s on 16 vCPUs (Intel Xeon).", "a step, with no result: 10,694 s on 16 vCPUs (AMD EPYC).", "r²SCAN+rVV10 force constants in VASP (114 atoms): 429 s on 16 vCPUs (Intel Xeon)."]}